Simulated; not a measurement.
{"title": "The residual resistivity of W (bcc) with As on sites of W, 3.0 for each 100 of all its sites", "composition, at.%": {"W": 97.0, "As": 3.0}, "the perfect crystal": "W (bcc), Im-3m (229)", "series": ["The residual resistivity of W (bcc) with As on sites of W", "The residual resistivity of W (bcc) with defects, about 3 for each 100 of all the crystal's sites", "The residual resistivity of metals with As on sites of the host, about 3 for each 100 of all the crystal's sites"], "method": "The Kubo–Greenwood formula, summed by our own script on the levels and velocities of plane-wave PAW DFT in VASP 6.6.1, in r²SCAN, PBEsol and LDA, all on structures that PBEsol relaxed at 400 eV on 2×2×2 k-points. Each method has one self-consistent run on each cell, on 8 other inequivalent k-points, at 400 eV, with a Gaussian smearing of 0.1 eV and the PBE PAW datasets As and W. The runs have no spin, and no moments were tried. A periodic cell conducts perfectly by itself, so each one's conductivity, as a mean over directions, was summed with an added scattering rate η of 0.1 to 0.5 eV (a Lorentzian's half width), and fitted to 1/(ρ + aη) + cη. The result is the cells' mean ρ, and the extrapolation is our own. The atoms are at rest, so it leaves out phonons, as well as grain boundaries, surfaces, spin–orbit coupling and localisation beyond the cell.", "structures found by": "Three supercells of different shapes each had 200 W sites. In each, 6 random W atoms were replaced by As. Each cell was shaken and relaxed on the learned potential PET-MAD, and PBEsol then relaxed its atoms and its cell. The disorder is frozen in, and wasn't annealed. We didn't calculate whether the crystal would hold so much, or would hold it in this form, so a real film may instead have other defects, clusters or a second phase.", "our tests": "We compared about 680 of our results with about 3 defects for each 100 sites, in PBEsol, with the dilute limit by another method and program, which they needn't match exactly. In hosts with ample carriers, about 530 defects with no spin gave a median of 0.99 times that limit, with four fifths between 0.78 and 1.22 times, and all between 0.3 and 2.5. Another 70 weak scatterers, whose limit is under 5 µΩ·cm, gave 0.8 to 2.3 times, and 34 that were run with spin 0.2 to 1.9. In semimetals and other hosts with few carriers, 46 gave 0.1 to 3.3 times. That leaves out the cases that we call unresolved and ten whose guests lay in another place, and no larger amount was compared. The functionals share these errors, so their spread is no bound on them.", "lab check": "This method narrowly passed its lab check on crystals. r²SCAN (or PBEsol, for three with moments) was off by a factor of 1.32 on average, where our limit for passing is 1.35, against the measured residual resistivities of 21 crystals with 2 to 26% of vacancies or solutes. It gave 0.6 to 1.3 times the measured value, but 3.5 times for one nitride whose perfect crystal is unstable. It put in the right order all ten pairs that differ only in amount, and whose measured values differ by over 20%. None had interstitials or exchanged atoms, and none was of NiAl, TiN, Ru, Mo, Rh or Ir.", "doubts": ["Spin–orbit coupling, which these values lack, raised the resistivity of a lone defect of their sort by 44% in our other runs."], "results": {"r²SCAN": {"the residual resistivity, in µΩ·cm": 33.1, "the same from each cell alone, µΩ·cm": [37.4, 28.4, 33.4], "the same from η of 0.2 to 0.6 eV, µΩ·cm": 36.1, "the same for the perfect crystal, which should give zero, µΩ·cm": 0.1, "states at the Fermi level, per eV and atom": 0.4, "the perfect crystal's states there": 0.4}, "PBEsol": {"the residual resistivity, in µΩ·cm": 30.6, "the same from each cell alone, µΩ·cm": [34.0, 29.2, 28.7], "the same from η of 0.2 to 0.6 eV, µΩ·cm": 33.5, "the same for the perfect crystal, which should give zero, µΩ·cm": 0.1, "states at the Fermi level, per eV and atom": 0.45, "the perfect crystal's states there": 0.44}, "LDA": {"the residual resistivity, in µΩ·cm": 29.3, "the same from each cell alone, µΩ·cm": [32.4, 28.2, 27.2], "the same from η of 0.2 to 0.6 eV, µΩ·cm": 32.1, "the same for the perfect crystal, which should give zero, µΩ·cm": 0.1, "states at the Fermi level, per eV and atom": 0.47, "the perfect crystal's states there": 0.45}}, "the methods' range, as % of their mean": 12, "the resistivity over the number of defects for each 100 of all the sites, µΩ·cm": {"r²SCAN": 11, "PBEsol": 10, "LDA": 9.8}, "each element's rough share of the states at the Fermi level within the atoms' spheres, in r²SCAN, %": {"W": 99, "As": 1}, "the relaxed cells, in PBEsol": {"density, g/cm³": 19.3, "the perfect crystal's density, g/cm³": 19.7, "swelling over the perfect crystal with as many sites, % by volume (unsure by 0.5 points or more)": -0.2, "the largest principal strain of any cell against the perfect crystal, at equal volumes, % (unsure by up to 2 points)": 0.1, "rms move of the atoms from their sites, Å": 0.02, "shortest and typical distance from an atom of the first element to the nearest of the second, Å": {"As–As": [2.98, 5.32], "As–W": [2.62, 2.72], "W–W": [2.67, 2.71]}}, "the first cell": {"vectors, Å": [[-3.135, -6.28, -12.568], [3.134, -12.567, 6.288], [-14.144, -1.577, 4.726]], "atoms, Å": [["As", -7.86, -11.0, -4.7], ["As", -9.43, -15.71, 0.01], ["As", -4.72, -11.0, 1.58], ["As", -12.57, -6.29, 3.16], ["As", -9.51, -3.24, 3.23], ["As", -7.79, -1.5, 1.51], ["W", -9.43, -18.83, -3.13], ["W", -7.85, -17.26, -4.72], ["W", -6.28, -15.71, -6.28], ["W", -6.28, -18.83, -3.13], ["W", -4.71, -17.27, -4.71], ["W", -3.14, -15.71, -6.28], ["W", -1.57, -14.14, -7.85], ["W", -1.57, -17.28, -4.71], ["W", -14.14, -14.15, -4.69], ["W", -12.58, -12.57, -6.27], ["W", -14.14, -17.29, -1.56], ["W", -12.57, -15.71, -3.13], ["W", -11.0, -14.13, -4.71], ["W", -9.44, -12.57, -6.29], ["W", -7.85, -10.99, -7.86], ["W", -6.28, -9.42, -9.43], ["W", -4.71, -7.86, -10.99], ["W", -12.56, -18.86, 0.01], ["W", -11.0, -17.29, -1.57], ["W", -9.43, -15.71, -3.14], ["W", -7.85, -14.15, -4.7], ["W", -6.28, -12.58, -6.28], ["W", -4.72, -11.0, -7.85], ["W", -3.14, -9.42, -9.41], ["W", -7.85, -17.28, -1.57], ["W", -6.29, -15.7, -3.13], ["W", -4.72, -14.13, -4.71], ["W", -3.13, -12.57, -6.28], ["W", -1.57, -10.99, -7.86], ["W", -4.72, -17.28, -1.57], ["W", -3.15, -15.7, -3.14], ["W", -1.56, -14.14, -4.7], ["W", -0.01, -15.71, -3.14], ["W", -15.71, -9.44, -6.27], ["W", -14.15, -7.86, -7.83], ["W", -14.14, -11.0, -4.69], ["W", -12.58, -9.43, -6.27], ["W", -10.99, -7.87, -7.83], ["W", -14.14, -14.14, -1.56], ["W", -12.57, -12.58, -3.12], ["W", -11.01, -11.0, -4.69], ["W", -9.44, -9.42, -6.28], ["W", -7.86, -7.85, -7.85], ["W", -6.27, -6.28, -9.42], ["W", -12.58, -15.72, 0.02], ["W", -11.0, -14.13, -1.57], ["W", -9.44, -12.58, -3.12], ["W", -6.28, -9.41, -6.29], ["W", -4.72, -7.86, -7.85], ["W", -3.13, -6.28, -9.43], ["W", -11.01, -17.3, 1.59], ["W", -7.85, -14.12, -1.57], ["W", -6.29, -12.58, -3.13], ["W", -4.71, -10.99, -4.71], ["W", -3.14, -9.43, -6.28], ["W", -1.57, -7.85, -7.85], ["W", -7.85, -17.29, 1.59], ["W", -6.28, -15.72, 0.0], ["W", -4.71, -14.13, -1.57], ["W", -3.14, -12.57, -3.14], ["W", -1.58, -10.99, -4.71], ["W", -3.15, -15.71, 0.01], ["W", -1.58, -14.13, -1.56], ["W", -0.01, -12.56, -3.14], ["W", 0.0, -15.71, 0.01], ["W", -14.14, -7.86, -4.7], ["W", -12.57, -6.3, -6.27], ["W", -14.14, -11.0, -1.56], ["W", -12.58, -9.43, -3.14], ["W", -10.99, -7.86, -4.7], ["W", -9.44, -6.28, -6.28], ["W", -12.57, -12.57, 0.01], ["W", -11.0, -10.99, -1.56], ["W", -9.43, -9.42, -3.12], ["W", -7.86, -7.84, -4.71], ["W", -6.29, -6.28, -6.28], ["W", -4.71, -4.71, -7.85], ["W", -12.58, -15.71, 3.16], ["W", -11.01, -14.13, 1.59], ["W", -9.44, -12.56, 0.02], ["W", -7.85, -10.99, -1.55], ["W", -6.28, -9.42, -3.13], ["W", -4.71, -7.85, -4.71], ["W", -3.14, -6.28, -6.28], ["W", -9.43, -15.71, 3.17], ["W", -7.85, -14.13, 1.59], ["W", -6.3, -12.58, 0.01], ["W", -4.72, -11.0, -1.58], ["W", -3.13, -9.42, -3.14], ["W", -1.56, -7.85, -4.7], ["W", -6.3, -15.72, 3.15], ["W", -4.71, -14.14, 1.58], ["W", -3.14, -12.57, 0.0], ["W", -1.57, -11.0, -1.56], ["W", 0.0, -9.43, -3.14], ["W", -1.57, -14.13, 1.57], ["W", 0.0, -12.57, 0.0], ["W", 1.57, -14.14, 1.58], ["W", -15.71, -6.28, -3.14], ["W", -14.14, -7.86, -1.57], ["W", -12.57, -6.29, -3.13], ["W", -12.57, -9.42, 0.01], ["W", -10.99, -7.85, -1.57], ["W", -9.43, -6.27, -3.14], ["W", -7.85, -4.71, -4.71], ["W", -12.57, -12.57, 3.15], ["W", -11.0, -11.0, 1.58], ["W", -9.44, -9.43, 0.02], ["W", -7.86, -7.86, -1.56], ["W", -6.29, -6.28, -3.13], ["W", -4.71, -4.71, -4.71], ["W", -11.0, -14.14, 4.73], ["W", -9.43, -12.58, 3.16], ["W", -7.87, -10.99, 1.58], ["W", -6.3, -9.41, 0.01], ["W", -4.72, -7.86, -1.57], ["W", -3.15, -6.29, -3.14], ["W", -1.56, -4.71, -4.71], ["W", -9.44, -15.72, 6.3], ["W", -7.85, -14.14, 4.72], ["W", -6.3, -12.58, 3.14], ["W", -3.14, -9.41, -0.01], ["W", -1.58, -7.86, -1.56], ["W", -4.72, -14.13, 4.7], ["W", -3.14, -12.57, 3.15], ["W", -1.57, -10.99, 1.58], ["W", 0.0, -9.43, 0.0], ["W", -1.58, -14.13, 4.71], ["W", 0.0, -12.57, 3.15], ["W", 1.56, -11.0, 1.57], ["W", -14.14, -4.72, -1.56], ["W", -14.15, -7.87, 1.58], ["W", -12.56, -6.28, 0.01], ["W", -10.99, -4.71, -1.56], ["W", -12.58, -9.45, 3.16], ["W", -10.99, -7.87, 1.57], ["W", -9.43, -6.29, 0.01], ["W", -7.86, -4.71, -1.57], ["W", -6.28, -3.15, -3.14], ["W", -11.0, -11.01, 4.72], ["W", -9.45, -9.42, 3.15], ["W", -7.85, -7.86, 1.58], ["W", -6.3, -6.27, 0.01], ["W", -4.71, -4.7, -1.56], ["W", -3.15, -3.14, -3.14], ["W", -11.01, -14.14, 7.86], ["W", -9.43, -12.57, 6.31], ["W", -7.85, -11.0, 4.72], ["W", -6.3, -9.42, 3.16], ["W", -4.72, -7.84, 1.57], ["W", -3.16, -6.28, 0.01], ["W", -1.59, -4.72, -1.57], ["W", -7.88, -14.14, 7.87], ["W", -6.29, -12.56, 6.28], ["W", -4.72, -10.99, 4.73], ["W", -3.14, -9.41, 3.16], ["W", -1.57, -7.85, 1.57], ["W", -0.02, -6.3, 0.01], ["W", -3.13, -12.55, 6.29], ["W", -1.57, -10.99, 4.71], ["W", 0.01, -9.43, 3.14], ["W", 0.0, -12.56, 6.28], ["W", 1.57, -11.0, 4.71], ["W", -14.16, -4.71, 1.57], ["W", -11.0, -4.72, 1.57], ["W", -9.43, -3.15, -0.01], ["W", -12.57, -9.43, 6.3], ["W", -11.0, -7.88, 4.74], ["W", -9.42, -6.3, 3.15], ["W", -7.86, -4.73, 1.58], ["W", -6.28, -3.14, -0.01], ["W", -11.0, -11.0, 7.87], ["W", -9.43, -9.43, 6.29], ["W", -7.85, -7.87, 4.73], ["W", -6.3, -6.28, 3.14], ["W", -4.72, -4.72, 1.58], ["W", -3.14, -3.14, 0.01], ["W", -1.56, -1.57, -1.57], ["W", -9.43, -12.58, 9.45], ["W", -7.86, -11.0, 7.86], ["W", -6.3, -9.42, 6.3], ["W", -4.72, -7.84, 4.72], ["W", -3.15, -6.28, 3.14], ["W", -1.57, -4.71, 1.57], ["W", -0.02, -3.14, 0.01], ["W", -1.59, -7.85, 4.71], ["W", -0.01, -6.29, 3.16], ["W", -12.59, -3.13, 3.16], ["W", -12.59, -6.3, 6.32], ["W", -11.02, -4.73, 4.75], ["W", -7.85, -4.73, 4.74], ["W", -6.27, -3.14, 3.14], ["W", -4.7, -1.57, 1.57], ["W", -0.01, -18.84, -6.28]]}, "run_times": ["relaxations with the learned potential PET-MAD, and not DFT, 4 runs (200 atoms): 24 to 32 s each on 4 vCPUs (AMD EPYC).", "PBEsol relaxation, in VASP, 4 runs (200 atoms): 775 to 2,183 s each on 32 vCPUs (AMD EPYC, Intel Xeon).", "r²SCAN single point with optical matrix elements, in VASP, 6 runs (200 atoms): 2,029 to 3,856 s each on 32 vCPUs (AMD EPYC, Intel Xeon).", "PBEsol single point with optical matrix elements, in VASP, 6 runs (200 atoms): 1,462 to 2,599 s each on 32 vCPUs (AMD EPYC, Intel Xeon).", "LDA single point with optical matrix elements, in VASP, 6 runs (200 atoms): 1,051 to 2,447 s each on 32 vCPUs (AMD EPYC, Intel Xeon)."]}